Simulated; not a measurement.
{"series": "Guests put into the same voids of amorphous Ru₄₆W₂₈N₂₆, in which only the guest changes", "guest": "Li", "host": "amorphous Ru₄₆W₂₈N₂₆", "what": "One extra Li atom, put in turn into each cell's roomiest void and the roomiest that lies 4.5 Å or more from that, and the lowest way that was found out of the place in which it comes to rest. That can be the site of a host atom, which it has pushed away. These are single hops, often uphill or with neighbours moving too, and not a path across the film.", "method": "Plane-wave PAW DFT in our DFT code, in neutral cells at the host's own lattice, with a Gaussian smearing of 0.1 eV and no vibrational terms. r²SCAN relaxed the atoms to about 0.025 eV/Å, and ran climbing-image elastic bands to 0.06, at the one k-point (¼, ¼, ¼) and without the program's default test that a top has only one unstable direction. Its energies are single points with a search for lower electronic states, on a shifted 2×2×2 mesh, with a smooth cutoff centred on 510 eV, and are extrapolated to no smearing. PBEsol and RPBE have the same structures, scaled to the host's volume in that functional, with no relaxation or search of their own, so a very low barrier can come out negative. They start from r²SCAN's state, or for a foreign guest from V to Ni afresh, with a moment on it.", "search": "The learned potential PET-MAD-S 1.6 let the guest fall, up to six times, to any lower state that it found within 2 Å or behind a barrier under 0.3 eV. It then pulled it in up to 16 directions until it rested in a well 2 Å or more away, and relaxed up to six of those paths. r²SCAN ran up to four of the lowest. From r²SCAN's start, another learned potential then made bands to up to 32 points around the guest, and r²SCAN ran up to three of the lowest. Where r²SCAN met a lower start, both searches proposed again from there, for up to six rounds in all. r²SCAN's lowest band from the last start that moves the guest 1.8 Å or more is given, with any that ends in a well preferred. In 2 of the voids a like guest's result pointed to a much lower path or site, so its path, or its whole structure with this guest in its place, was tried too, with more rounds from any lower start. ", "definitions": "The solution energy is the cell's with the guest, less the host's and that of an atom of the guest's element. Where the host relaxed to a lower state once the guest was taken out, that state is the reference (host_settled_by_eV). The barrier is the path's top over its start, and the top over the element is the sum of those two. Any settling of the glass along the path counts in its top and end. An element's reference is its crystal, relaxed in each functional: body-centred cubic Li. A rate is (kT/h) exp(−barrier/kT), with that prefactor assumed, for a guest that is already at the start. It ignores the hop back, and so is no rate of diffusion. Neighbours lie within 0.45 Å of the sum of the two covalent radii. Charges and volumes are Bader's, and are null where the program warned of unstable basins at or beside the guest, and for Be, whose charges proved erratic. Moments are Hirshfeld's, and in a host that is otherwise no magnet a small one on the cell alone may be an artefact. atoms_near lists those within 3.6 Å of the guest, by their x, y and z from it in Å. band is at the one k-point, and gives each image's distance of the guest from its start in Å, and its energy in eV. Of the other bands, an unfinished one was usually stopped as too high, so its top is no saddle, and one to no well ends under 0.05 eV below its top. band's_warnings are the program's own codes. estimated_change_at_a_relaxed_volume_eV comes from the pressures and the bulk modulus, and isn't included in any value.", "lab_check": "This missed its check. It rests on three loose measurements of Cu's activation energy, with a mark of 25% on average. The last probably includes the energy of solution, and our mean top over the element is 58% under it. We found no value that we could use for amorphous Ta–N, Ta–Si–N, Ti–Si–N, W–N or a carbide. In 32 scored cases in metallic glasses the same barrier was on average 53% off, and too low in all. So these single hops' barriers and rates shouldn't be taken for those of long-range diffusion. No solution energy was checked.", "known_errors": "Sites differ, so in nitrides and carbides a case's mean solution energy has a standard error of about 0.24 eV (34% of its typical size), and its mean barrier one of 0.23 eV (18%). In other hosts those are 0.16 eV (26%) and 0.18 eV (16%). A missed path leaves a barrier too high, and a missed site leaves a solution energy too high and usually its barrier too low. A settling of the glass that no run exposed counts as binding, and leaves a solution energy too low. The later rounds of the search lowered the first round's top by over 0.1 eV in 161 of 791 voids. In 5% of hops the motion across the top is chiefly the host's, so the barrier of the guest's own step may differ. In 15 cases, a search twice as hard from another seed moved 90 solution energies by a mean of 0.24 eV (31% of their mean size): 22 down and 14 up by over 0.1 eV, and at worst by 2.0. It moved 88 barriers by a mean of 0.29 eV (22% of their mean size): 22 down and 24 up by over 0.1 eV, and at worst by 2.5. It moved those 15 cases' mean barriers by a mean of 0.16 eV (12% of their mean size). Going from the one k-point to the mesh moved 1309 barriers of voids and vacancies by a mean of 0.05 eV (5% of their mean size), and a 3×3×3 mesh then moved 16 voids' barriers by a mean of 0.02 eV (1% of their mean size). VASP's r²SCAN, on the same structures, differed from 23 barriers by a mean of 0.005 eV (0.5% of their mean size). The test of a top's order left 13 voids' barriers unchanged, 12 of them in metallic glasses. Three more, in trial cells of nitrides, gave no comparison, as the repeat found a lower start. No larger cell was tried.", "the_host": {"cells": "3 periodic cells with no surface, chosen from four or five for a low energy and no strong Bragg peak, though so small a cell can be partly ordered or demixed. Learned potentials quenched them from the melt (NEP89, under 1 GPa, at about 9 and 30 K/ps; PET-MAD-S 1.6 at about 200 K/ps), with springs to keep hot anions from pairing. The learned PET-MAD-S 1.6 annealed each briefly and kept whichever of 400 or more local disturbances, swaps of unlike atoms among them, lowered it, and r²SCAN relaxed it to about zero stress. Such a glass can still settle further, and a deposited film can be more porous, less pure or crystalline.", "atoms_in_a_cell": {"N": 28, "Ru": 50, "W": 30}, "in_r²SCAN_without_spin": {"density_g_cm3": 13.04, "one_cell's_rough_bulk_modulus_GPa": 260, "states_at_the_Fermi_level_per_eV_and_atom": 0.58, "mean_Bader_charges_e": {"N": -1.32, "Ru": -0.07, "W": 1.34}}}, "over_the_voids": {"solution_energy_eV": {"count": 6, "mean": {"r²SCAN": -0.89, "PBEsol": -0.92, "RPBE": -0.68}, "r²SCAN's_range": [-1.39, 0.06], "r²SCAN's_standard_error": 0.24, "methods'_agreement_beyond_0.05_eV": {"on_each_member's_sign": {"agree": 6, "disagree": 0}, "on_each_pair's_order": {"agree": 12, "disagree": 0, "too_close_to_tell": 3}}}, "barrier_eV": {"count": 6, "mean": {"r²SCAN": 1.13, "PBEsol": 1.22, "RPBE": 1.06}, "r²SCAN's_range": [0.41, 2.35], "r²SCAN's_standard_error": 0.29, "methods'_agreement_beyond_0.05_eV": {"on_each_member's_sign": {"agree": 6, "disagree": 0}, "on_each_pair's_order": {"agree": 13, "disagree": 0, "too_close_to_tell": 2}}}, "top_over_the_element_eV": {"count": 6, "mean": {"r²SCAN": 0.25, "PBEsol": 0.31, "RPBE": 0.38}, "r²SCAN's_range": [-0.98, 1.29], "r²SCAN's_standard_error": 0.39, "methods'_agreement_beyond_0.05_eV": {"on_each_member's_sign": {"agree": 6, "disagree": 0}, "on_each_pair's_order": {"agree": 13, "disagree": 0, "too_close_to_tell": 2}}}}, "voids": [{"cell": 1, "solution_energy_eV": {"PBEsol": -1.42, "RPBE": -1.1}, "barrier_eV": {"r²SCAN": 0.45, "PBEsol": 0.68, "RPBE": 0.38}, "top_over_the_element_eV": {"r²SCAN": -0.9, "PBEsol": -0.74, "RPBE": -0.73}, "end_over_start_eV": {"r²SCAN": 0.26, "PBEsol": 0.25, "RPBE": 0.15}, "log10_of_the_hop's_rate_per_s": {"100 °C": {"r²SCAN": 6.9, "PBEsol": 3.7, "RPBE": 7.8, "spread": 4.1}, "400 °C": {"r²SCAN": 9.8, "PBEsol": 8.1, "RPBE": 10.3, "spread": 2.2}}, "host_settled_by_eV": {"r²SCAN": 0.05}, "in_r²SCAN": {"start's_distance_from_the_void_Å": 0.2, "at_the_start": {"neighbours": {"N": {"count": 4, "shortest_Å": 2.02, "mean_Å": 2.16}, "Ru": {"count": 2, "shortest_Å": 2.74, "mean_Å": 2.84}, "W": {"count": 5, "shortest_Å": 2.75, "mean_Å": 2.95}}, "charge_e": 0.89, "volume_Å³": 3.1, "moment_μB": 0.0}, "host_atoms_displaced_over_1_Å_at_the_start": {}, "rise_in_the_cell's_pressure_on_insertion_GPa": 0.32, "estimated_change_at_a_relaxed_volume_eV": {"solution_energy": -0.01, "barrier": -0.05}, "at_the_top": {"neighbours": {"N": {"count": 4, "shortest_Å": 1.83, "mean_Å": 2.09}, "Ru": {"count": 2, "shortest_Å": 2.62, "mean_Å": 2.83}, "W": {"count": 3, "shortest_Å": 2.49, "mean_Å": 2.69}}, "charge_e": 0.86, "volume_Å³": 2.8, "moment_μB": 0.0, "atoms_near": "N -1.69 0.19 0.68; N 1.02 -0.13 1.55; N 0.55 -1.89 -1.15; N 1.39 1.51 -1.22; W 1.33 -0.40 -2.07; Ru -0.80 -0.69 2.39; W -2.31 0.90 -1.26; W 2.74 0.12 0.49; N -1.25 2.48 -1.12; Ru -2.54 -1.62 0.40; N -0.42 0.30 -3.02; N -2.58 -1.05 -1.62; N 2.62 -2.12 0.39; W 1.64 -2.01 2.21; W 1.55 1.28 2.81; W 0.44 3.28 -1.18; N 3.23 -0.22 -1.48"}, "moving_most_across_the_top": "the guest", "at_the_end": {"neighbours": {"N": {"count": 3, "shortest_Å": 2.0, "mean_Å": 2.02}, "Ru": {"count": 3, "shortest_Å": 2.47, "mean_Å": 2.74}, "W": {"count": 5, "shortest_Å": 2.61, "mean_Å": 2.86}}, "charge_e": 0.85, "volume_Å³": 2.8, "moment_μB": 0.0}, "jump_Å": 3.38, "neighbours_left_behind": 8, "other_atoms_that_moved_over_1_Å": [], "band": [[0.0, 0.0], [0.1, 0.1], [0.3, 0.01], [1.0, 0.03], [1.7, 0.1], [2.5, 0.46], [3.2, 0.24], [3.4, 0.23]], "other_bands'_tops_eV": ["0.82 (unfinished)", "1.47 (unfinished)", "1.68 (unfinished)"], "moved_with_spin": false, "rise_in_the_cell's_pressure_from_start_to_top_GPa": 1.1}}, {"cell": 1, "solution_energy_eV": {"r²SCAN": -1.39, "PBEsol": -1.39, "RPBE": -1.12}, "barrier_eV": {"r²SCAN": 0.41, "PBEsol": 0.39, "RPBE": 0.38}, "top_over_the_element_eV": {"r²SCAN": -0.98, "PBEsol": -1.0, "RPBE": -0.74}, "end_over_start_eV": {"r²SCAN": 0.32, "PBEsol": 0.31, "RPBE": 0.29}, "log10_of_the_hop's_rate_per_s": {"100 °C": {"r²SCAN": 7.4, "PBEsol": 7.6, "RPBE": 7.8, "spread": 0.4}, "400 °C": {"r²SCAN": 10.1, "PBEsol": 10.2, "RPBE": 10.3, "spread": 0.2}}, "in_r²SCAN": {"start's_distance_from_the_void_Å": 0.2, "at_the_start": {"neighbours": {"N": {"count": 4, "shortest_Å": 2.03, "mean_Å": 2.21}, "Ru": {"count": 3, "shortest_Å": 2.57, "mean_Å": 2.67}, "W": {"count": 3, "shortest_Å": 2.97, "mean_Å": 3.09}}, "charge_e": 0.88, "volume_Å³": 3.2, "moment_μB": 0.0, "atoms_near": "N 1.42 -1.26 -0.72; N -0.72 -0.38 -1.94; N 0.51 1.04 1.99; N -2.24 0.89 0.08; Ru -1.46 0.87 1.93; Ru 1.13 -0.08 -2.37; N 0.57 -1.78 2.05; Ru 0.98 2.47 -0.91; W -2.56 -0.57 -1.40; N -2.42 -1.76 0.43; W 1.29 -2.76 0.56; W -1.36 -2.07 2.05; Ru -0.87 1.47 -2.78; W -1.89 2.66 -0.78; W 2.26 1.68 1.89; W 3.32 -0.77 -0.77; W 0.67 -0.36 3.48; N -0.31 -3.56 0.00"}, "host_atoms_displaced_over_1_Å_at_the_start": {}, "rise_in_the_cell's_pressure_on_insertion_GPa": 0.47, "estimated_change_at_a_relaxed_volume_eV": {"solution_energy": 0.0, "barrier": 0.0}, "at_the_top": {"neighbours": {"N": {"count": 4, "shortest_Å": 1.92, "mean_Å": 2.06}, "Ru": {"count": 4, "shortest_Å": 2.82, "mean_Å": 3.05}, "W": {"count": 3, "shortest_Å": 2.58, "mean_Å": 2.63}}, "charge_e": 0.87, "volume_Å³": 2.9, "moment_μB": 0.0}, "moving_most_across_the_top": "the guest", "at_the_end": {"neighbours": {"N": {"count": 4, "shortest_Å": 1.95, "mean_Å": 2.0}, "Ru": {"count": 4, "shortest_Å": 2.67, "mean_Å": 2.87}, "W": {"count": 4, "shortest_Å": 2.56, "mean_Å": 2.72}}, "charge_e": 0.86, "volume_Å³": 2.6, "moment_μB": 0.0}, "jump_Å": 1.96, "neighbours_left_behind": 4, "other_atoms_that_moved_over_1_Å": [], "band": [[0.0, 0.0], [0.4, 0.06], [0.7, 0.16], [1.2, 0.37], [1.4, 0.4], [1.7, 0.36], [2.0, 0.31]], "other_bands'_tops_eV": ["0.81", "1.39", "0.52 (unfinished)"], "moved_with_spin": false, "rise_in_the_cell's_pressure_from_start_to_top_GPa": 0.04}}, {"cell": 2, "solution_energy_eV": {"r²SCAN": 0.06, "PBEsol": 0.18, "RPBE": 0.26}, "barrier_eV": {"r²SCAN": 1.23, "PBEsol": 1.39, "RPBE": 1.23}, "top_over_the_element_eV": {"r²SCAN": 1.29, "PBEsol": 1.56, "RPBE": 1.49}, "end_over_start_eV": {"r²SCAN": 0.5, "PBEsol": 0.39, "RPBE": 0.46}, "log10_of_the_hop's_rate_per_s": {"100 °C": {"r²SCAN": -3.8, "PBEsol": -5.8, "RPBE": -3.8, "spread": 2.0}, "400 °C": {"r²SCAN": 3.9, "PBEsol": 2.8, "RPBE": 3.9, "spread": 1.1}}, "in_r²SCAN": {"start's_distance_from_the_void_Å": 0.1, "at_the_start": {"neighbours": {"N": {"count": 2, "shortest_Å": 2.36, "mean_Å": 2.4}, "Ru": {"count": 7, "shortest_Å": 2.41, "mean_Å": 2.59}, "W": {"count": 2, "shortest_Å": 2.42, "mean_Å": 2.49}}, "charge_e": 0.82, "volume_Å³": 2.6, "moment_μB": 0.0}, "host_atoms_displaced_over_1_Å_at_the_start": {"N": 1}, "rise_in_the_cell's_pressure_on_insertion_GPa": 0.71, "estimated_change_at_a_relaxed_volume_eV": {"solution_energy": -0.01, "barrier": -0.02}, "at_the_top": {"neighbours": {"N": {"count": 2, "shortest_Å": 1.9, "mean_Å": 1.91}, "Ru": {"count": 5, "shortest_Å": 2.17, "mean_Å": 2.39}, "W": {"count": 1, "shortest_Å": 2.6, "mean_Å": 2.6}}, "charge_e": 0.82, "volume_Å³": 2.4, "moment_μB": 0.0, "atoms_near": "N 0.17 -0.42 -1.84; N 0.17 -1.60 1.03; Ru 1.67 -0.16 1.38; Ru -0.79 1.39 -1.58; Ru -0.82 -2.05 -0.69; N 0.33 2.43 -0.23; Ru -2.54 0.10 -0.01; W -0.77 1.94 1.56; Ru 1.76 -1.88 -0.78; N -1.63 0.51 2.66; Ru -1.97 -1.44 2.15; W 1.99 2.57 0.85; W 1.41 0.68 -2.97; Ru 0.17 -0.07 3.45"}, "moving_most_across_the_top": "the guest", "at_the_end": {"neighbours": {"N": {"count": 2, "shortest_Å": 1.82, "mean_Å": 1.91}, "Ru": {"count": 6, "shortest_Å": 2.32, "mean_Å": 2.45}, "W": {"count": 2, "shortest_Å": 2.61, "mean_Å": 2.68}}, "charge_e": 0.81, "volume_Å³": 2.3, "moment_μB": 0.0}, "jump_Å": 3.86, "neighbours_left_behind": 9, "other_atoms_that_moved_over_1_Å": ["N 1.0"], "band": [[0.0, 0.0], [0.3, 0.12], [0.9, 0.48], [1.9, 1.09], [2.4, 1.25], [2.7, 1.13], [3.4, 0.93], [3.8, 0.63], [3.9, 0.52]], "other_bands'_tops_eV": ["1.39", "1.37 (unfinished)", "1.77 (unfinished)", "1.85 (unfinished)", "2.10 (unfinished)"], "proposed_paths_that_gave_no_band": 1, "moved_with_spin": false, "rise_in_the_cell's_pressure_from_start_to_top_GPa": 0.58}}, {"cell": 2, "solution_energy_eV": {"r²SCAN": -0.45, "PBEsol": -0.55, "RPBE": -0.29}, "barrier_eV": {"r²SCAN": 1.02, "PBEsol": 1.25, "RPBE": 0.9}, "top_over_the_element_eV": {"r²SCAN": 0.57, "PBEsol": 0.7, "RPBE": 0.61}, "end_over_start_eV": {"PBEsol": 1.3, "RPBE": 0.78}, "log10_of_the_hop's_rate_per_s": {"100 °C": {"r²SCAN": -0.8, "PBEsol": -4.0, "RPBE": 0.8, "spread": 4.8}, "400 °C": {"r²SCAN": 5.5, "PBEsol": 3.8, "RPBE": 6.4, "spread": 2.6}}, "in_r²SCAN": {"start's_distance_from_the_void_Å": 0.2, "at_the_start": {"neighbours": {"N": {"count": 3, "shortest_Å": 1.83, "mean_Å": 2.04}, "Ru": {"count": 5, "shortest_Å": 2.34, "mean_Å": 2.57}, "W": {"count": 3, "shortest_Å": 2.66, "mean_Å": 2.8}}, "charge_e": 0.84, "volume_Å³": 2.5, "moment_μB": 0.0, "atoms_near": "N -0.48 1.67 0.59; N -1.88 -0.53 -0.71; N 0.15 0.87 -2.02; Ru -0.40 -2.31 0.00; Ru 1.25 2.04 -0.70; Ru 2.36 -0.87 -0.37; Ru 1.28 -0.92 2.12; W -1.60 1.80 -1.12; W -0.97 -0.80 -2.43; N -0.46 -1.90 1.99; Ru 1.06 1.83 1.88; W -1.06 0.03 2.80; Ru -3.16 -0.61 0.86; Ru -2.38 1.81 1.58; W 1.98 0.35 -2.73; Ru 0.94 -2.27 -2.41"}, "host_atoms_displaced_over_1_Å_at_the_start": {}, "rise_in_the_cell's_pressure_on_insertion_GPa": 0.55, "estimated_change_at_a_relaxed_volume_eV": {"solution_energy": -0.01, "barrier": -0.08}, "at_the_top": {"neighbours": {"N": {"count": 2, "shortest_Å": 1.86, "mean_Å": 1.93}, "Ru": {"count": 5, "shortest_Å": 2.4, "mean_Å": 2.65}, "W": {"count": 4, "shortest_Å": 2.64, "mean_Å": 2.96}}, "charge_e": 0.85, "volume_Å³": 2.7, "moment_μB": 0.0, "atoms_near": "N -1.03 1.31 0.84; N -0.34 0.61 -1.86; Ru 2.11 -1.12 -0.24; N -2.34 -0.85 -0.47; W -1.93 1.54 -0.93; Ru -0.91 -2.48 0.19; Ru 0.51 1.47 2.18; Ru 0.91 -1.19 2.33; Ru 1.63 2.24 0.14; W -1.51 -1.04 -2.20; W 1.33 -0.06 -2.67; N -0.86 -2.10 2.20; W -1.55 -0.23 2.94; Ru 0.44 -2.52 -2.18; Ru 2.92 0.39 1.67; Ru -1.10 3.31 0.70"}, "moving_most_across_the_top": "Ru, 2.8 Å from the guest", "at_the_end": {"neighbours": {"N": {"count": 2, "shortest_Å": 1.88, "mean_Å": 1.95}, "Ru": {"count": 6, "shortest_Å": 2.38, "mean_Å": 2.73}, "W": {"count": 3, "shortest_Å": 2.54, "mean_Å": 2.77}}, "charge_e": 0.84, "volume_Å³": 2.7, "moment_μB": 0.0}, "jump_Å": 2.22, "neighbours_left_behind": 5, "other_atoms_that_moved_over_1_Å": ["Ru 2.1", "Ru 1.5"], "band": [[0.0, 0.0], [0.1, 0.14], [0.2, 0.49], [0.4, 0.94], [0.6, 1.11], [0.6, 1.0], [0.6, 0.97], [0.7, 0.99], [1.1, 0.97], [1.7, 0.9], [2.2, 0.77]], "other_bands'_tops_eV": ["2.01", "1.79 (unfinished)", "2.01 (unfinished)", "2.01 (unfinished)"], "moved_with_spin": false, "rise_in_the_cell's_pressure_from_start_to_top_GPa": 1.59}}, {"cell": 3, "doubts": ["Some of these results are doubtful; see the notes after them."], "solution_energy_eV": {"r²SCAN": -1.38, "PBEsol": -1.43, "RPBE": -1.13}, "end_over_start_eV": {"r²SCAN": 0.85, "PBEsol": 0.87, "RPBE": 0.81}, "log10_of_the_hop's_rate_per_s": {"100 °C": {"r²SCAN": -18.8, "PBEsol": -18.2, "RPBE": -15.9, "spread": 2.9}, "400 °C": {"r²SCAN": -4.4, "PBEsol": -4.1, "RPBE": -2.8, "spread": 1.6}}, "host_settled_by_eV": {"r²SCAN": 0.34}, "in_r²SCAN": {"start's_distance_from_the_void_Å": 0.5, "at_the_start": {"neighbours": {"N": {"count": 3, "shortest_Å": 2.1, "mean_Å": 2.23}, "Ru": {"count": 4, "shortest_Å": 2.59, "mean_Å": 2.8}, "W": {"count": 4, "shortest_Å": 2.78, "mean_Å": 2.91}}, "charge_e": 0.87, "volume_Å³": 3.1, "moment_μB": 0.0}, "host_atoms_displaced_over_1_Å_at_the_start": {"N": 1}, "rise_in_the_cell's_pressure_on_insertion_GPa": 0.38, "estimated_change_at_a_relaxed_volume_eV": {"solution_energy": -0.01, "barrier": -0.05}, "at_the_top": {"neighbours": {"N": {"count": 3, "shortest_Å": 1.75, "mean_Å": 1.89}, "Ru": {"count": 2, "shortest_Å": 2.28, "mean_Å": 2.47}, "W": {"count": 3, "shortest_Å": 2.32, "mean_Å": 2.37}}, "charge_e": 0.81, "volume_Å³": 2.3, "moment_μB": 0.0}, "moving_most_across_the_top": "the guest", "at_the_end": {"neighbours": {"N": {"count": 4, "shortest_Å": 1.85, "mean_Å": 1.98}, "Ru": {"count": 2, "shortest_Å": 2.32, "mean_Å": 2.4}, "W": {"count": 5, "shortest_Å": 2.61, "mean_Å": 2.69}}, "charge_e": 0.84, "volume_Å³": 2.4, "moment_μB": 0.0}, "jump_Å": 3.84, "neighbours_left_behind": 8, "other_atoms_that_moved_over_1_Å": [], "band": [[0.0, 0.0], [0.5, 0.29], [1.2, 1.36], [1.9, 2.17], [2.4, 2.32], [2.9, 2.11], [3.2, 1.58], [3.7, 0.97], [3.8, 0.89]], "other_bands'_tops_eV": ["2.32", "0.98 (to no well)", "3.46 (unfinished)"], "proposed_paths_that_gave_no_band": 3, "moved_with_spin": false, "rise_in_the_cell's_pressure_from_start_to_top_GPa": 1.04}, "notes_on_the_results": {"doubts": ["The host settled by 0.3 eV around this guest, so its cell is no longer quite the one that other guests met."]}}, {"cell": 3, "doubts": ["Some of these results are doubtful; see the notes after them."], "solution_energy_eV": {"PBEsol": -0.89, "RPBE": -0.7}, "end_over_start_eV": {"PBEsol": 1.09, "RPBE": 1.09}, "log10_of_the_hop's_rate_per_s": {"100 °C": {"r²SCAN": -5.4, "PBEsol": -5.2, "RPBE": -5.0, "spread": 0.4}, "400 °C": {"r²SCAN": 3.0, "PBEsol": 3.1, "RPBE": 3.2, "spread": 0.2}}, "host_settled_by_eV": {"r²SCAN": 0.34}, "in_r²SCAN": {"start's_distance_from_the_void_Å": 0.3, "at_the_start": {"neighbours": {"N": {"count": 2, "shortest_Å": 1.93, "mean_Å": 2.1}, "Ru": {"count": 7, "shortest_Å": 2.48, "mean_Å": 2.73}, "W": {"count": 3, "shortest_Å": 2.57, "mean_Å": 2.81}}, "charge_e": 0.84, "volume_Å³": 2.8, "moment_μB": 0.0}, "host_atoms_displaced_over_1_Å_at_the_start": {"N": 1}, "rise_in_the_cell's_pressure_on_insertion_GPa": 0.73, "estimated_change_at_a_relaxed_volume_eV": {"solution_energy": -0.02, "barrier": -0.01}, "at_the_top": {"neighbours": {"N": {"count": 4, "shortest_Å": 1.84, "mean_Å": 1.94}, "Ru": {"count": 2, "shortest_Å": 2.43, "mean_Å": 2.73}, "W": {"count": 5, "shortest_Å": 2.46, "mean_Å": 2.61}}, "charge_e": 0.84, "volume_Å³": 2.4, "moment_μB": 0.0}, "moving_most_across_the_top": "N, 1.9 Å from the guest", "at_the_end": {"neighbours": {"N": {"count": 3, "shortest_Å": 1.82, "mean_Å": 1.96}, "Ru": {"count": 5, "shortest_Å": 2.54, "mean_Å": 2.78}, "W": {"count": 5, "shortest_Å": 2.44, "mean_Å": 2.71}}, "charge_e": 0.84, "volume_Å³": 2.5, "moment_μB": 0.0}, "jump_Å": 2.91, "neighbours_left_behind": 7, "other_atoms_that_moved_over_1_Å": ["N 1.0"], "band": [[0.0, 0.0], [0.5, 0.17], [1.0, 0.82], [1.7, 1.19], [2.1, 1.33], [2.3, 1.17], [2.5, 1.1], [2.9, 1.06]], "other_bands'_tops_eV": ["1.46", "1.46", "1.47", "1.74 (unfinished)", "1.95 (unfinished)", "2.45 (unfinished)"], "moved_with_spin": false, "rise_in_the_cell's_pressure_from_start_to_top_GPa": 0.22}, "notes_on_the_results": {"doubts": ["The host settled by 0.3 eV around this guest, so its cell is no longer quite the one that other guests met."]}}], "run_times": ["a search for paths on the learned potential PET-MAD-S 1.6 (109 atoms): 4,568 s on 16 vCPUs (AMD EPYC).", "r²SCAN relaxations and elastic bands in our DFT code, for a guest in a void, 19 runs (109 atoms): 14 to 175 s each on one H100.", "searches for saddles and their ends with a learned potential, and not DFT, 7 runs (109 atoms): 22 to 125 s each on one shared H100.", "searches for lower electronic states, and single points in r²SCAN, PBEsol and RPBE, in our DFT code, 10 runs (108 to 109 atoms): 35 to 132 s each on one H100.", "a search for paths on the learned potential PET-MAD-S 1.6, 2 runs (109 atoms): 994 to 1,848 s each on 4 vCPUs (AMD EPYC, Intel Xeon).", "r²SCAN relaxation of an element's crystal in our DFT code (1 atoms): 8 s on 8 vCPUs (AMD EPYC).", "PBEsol relaxation of an element's crystal in our DFT code (1 atoms): 7 s on 8 vCPUs (AMD EPYC).", "RPBE relaxation of an element's crystal in our DFT code (1 atoms): 6 s on 8 vCPUs (AMD EPYC).", "searches for lower electronic states, and single points in r²SCAN, PBEsol and RPBE, in our DFT code, 2 runs (108 atoms): 39 to 40 s each on one H200."]}